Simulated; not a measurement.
{"step": "cyclo[C(O)CH2CHCHCHCHCHCH]* → cyclo[C(O)CHCHCHCHCHCHCH]* + H*", "face": "Cu(111)", "about": "Part of a network of reactions for the thermal atomic layer deposition of Cu on itself. The slab was cut from the crystal at rev-vdW-DF2's lattice (a = 3.608 Å), and is 6.2 Å thick, with its lowest 50% of atoms held. In rev-vdW-DF2's tests of this slab with Cl, CO and an adatom, a finer k-mesh than the energies' moved an energy of adsorption by up to 0.02 eV (1.4%), a wider cell (where the site was the same) by 0.03 eV (2.2%), and more held layers by 0.04 eV (3.0%), where the percentages are of those energies' mean size.", "method": "Plane-wave PAW DFT in our DFT code. rev-vdW-DF2 made the structures and vibrations, from starts that learned potentials proposed, and r²SCAN+rVV10, optB88-vdW and RPBE are single points on those structures. optB88-vdW is close kin to rev-vdW-DF2, so their agreement shows little, and RPBE has no dispersion, so it binds large fragments too weakly. A star marks what is adsorbed. Each fragment is alone in its cell on a clean face, where a film that grows is crowded and rough. Energies are electronic, with no zero-point energy unless they say so. The slab is Cu64, with its lowest 32 atoms held, in a cell of 0.90 nm² by 22.5 Å, with a dipole correction. Its k-mesh is 2×2 shifted for structures and 4×4 shifted for energies, which are extrapolated from a Gaussian smearing of 0.2 eV. Each energy had a search for lower electronic states. rev-vdW-DF2's also tested for a magnet, and the other methods have spin only where it found one. Wavenumbers are with the slab held still, so by the reduced mass the stretch of a bond to one of its atoms is too low, by up to about half where that atom is much the lighter. Reactants and products are each at their lowest found, and apart, from runs that aren't among those timed here. Free molecules and solids were relaxed in rev-vdW-DF2 too, in cells and meshes of their own, and each method has one cutoff for them and the slab. Atoms count as bonded within 1.22 times the sum of their covalent radii plus 0.1 Å, and hollows of different stacking aren't told apart.", "search": "The learned potential PET-MAD began 18 scans and 40 guesses with the bonds half made, and refined the lowest, which it also tried at 24 other places. Another learned potential climbed from 32 copies of the lowest tops. DFT tried 3 of the lowest paths, and a lower one may exist. Moves between sites and conformers are taken to be faster than the step. One calculator jumped between all these structures, which is the likely cause of any warning on its trajectory's energy.", "known_errors": ["Against 15 barriers of small molecules on Ru, Rh, Ir and NiAl, derived from measurements (three are those of functionals that match molecular beams, one of them RPBE), the mean absolute error was 0.41 eV (46% of the mean size) in rev-vdW-DF2, 0.50 (55%) in r²SCAN+rVV10, 0.35 (39%) in optB88-vdW and 0.16 (18%) in RPBE. On average rev-vdW-DF2 put the 7 from the gas 0.56 eV (77%) too low, the 5 splittings on the surface 0.29 eV (31%) too low and the 3 recombinations 0.28 eV (22%) too high. In rev-vdW-DF2, 29 differences between them of over 0.2 eV (0.87 on average) were 58% off, and 86% had the right sign. So rev-vdW-DF2 missed our pass mark (0.2 eV and 25%, with differences under 50% off and 85% right in sign). RPBE met it. Trends between faces are barely tested. No measured case had a halogen, a precursor or a large ligand, or was on Mo or a silicide.", "A random 162 steps were searched again on PET-MAD alone, about three times as hard and from another seed. In rev-vdW-DF2 its top was over 0.1 eV lower (about 14% of a typical barrier) in 24, and that much higher in 11. Only 10 of the lower ones were converged saddles that lead to the products, and those were at most 0.5 eV lower.", "As a test of the program alone, VASP made r²SCAN+rVV10 single points on the same structures for 1099 steps of smaller fragments without spin. Its barriers differed from our DFT code's by a mean 0.004 eV (0.6% of their mean size), and by at most 0.03."], "outcome": "The top is a saddle that was converged on DFT's forces, with a negative curvature along its mode. DFT relaxations from its two sides gave the structures before and after it. Those could stop at 0.05 eV/Å, so either may be a shelf and no true minimum.", "top_above_the_reactants_eV": {"rev-vdW-DF2": 1.1, "r²SCAN+rVV10": 1.16, "optB88-vdW": 1.12, "RPBE": 1.04, "range": "0.12 eV, 11% of their mean size (0.06 eV without RPBE)"}, "top_above_the_free_molecule_eV": {"rev-vdW-DF2": -0.07, "r²SCAN+rVV10": -0.75, "optB88-vdW": 0.01, "RPBE": 2.04, "range": "2.79 eV, 389% of their mean size (0.76 eV without RPBE)", "signs": "differ, but only by RPBE's"}, "reaction_energy_eV": {"rev-vdW-DF2": 0.17, "r²SCAN+rVV10": -0.01, "optB88-vdW": 0.24, "RPBE": 0.28, "range": "0.29 eV, 166% of their mean size (0.25 eV without RPBE)", "signs": "too near zero to tell"}, "rates": {"about": "By transition-state theory, at kT/h over the highest in free energy of the top and the two sides, with no tunnelling, diffusion or count of equivalent paths. Where two fragments meet, a constant is per site, and is to be multiplied by both coverages. The adsorbate's atoms vibrate harmonically on a rigid slab, with imaginary modes and those under 50 cm⁻¹ raised to that, which understates the entropy of what is loosely bound.", "°C": [200, 300, 400], "forward": {"rev-vdW-DF2_zero_point_change_to_the_top_eV": -0.19, "rev-vdW-DF2_prefactor_over_the_top_at_300_°C_per_s": "1.3e+13", "log10_rate_constant_per_s": {"rev-vdW-DF2": [3.3, 5.1, 6.4], "r²SCAN+rVV10": [2.7, 4.6, 6.0], "optB88-vdW": [3.1, 4.9, 6.2], "RPBE": [3.9, 5.6, 6.8], "range": [1.2, 1.0, 0.8], "range_without_RPBE": [0.6, 0.5, 0.4]}}, "backward": {"rev-vdW-DF2_zero_point_change_to_the_top_eV": -0.06, "rev-vdW-DF2_prefactor_over_the_top_at_300_°C_per_s": "2.2e+13", "log10_rate_constant_per_s": {"rev-vdW-DF2": [4.1, 5.7, 6.9], "r²SCAN+rVV10": [1.6, 3.7, 5.2], "optB88-vdW": [4.6, 6.2, 7.3], "RPBE": [5.8, 7.2, 8.2], "range": [4.2, 3.5, 3.0], "range_without_RPBE": [3.0, 2.5, 2.1]}}, "from_the_gas": {"about": "Of an ideal gas that is trapped at every collision, and then either leaves or takes this step, on 15 sites a nm².", "collisions_per_site_and_s_at_10_Pa": [7400.0, 6700.0, 6200.0], "log10_chance_per_collision": {"rev-vdW-DF2": [-2.8, -3.2, -3.4], "r²SCAN+rVV10": [0.0, 0.0, 0.0], "optB88-vdW": [-3.6, -3.8, -3.9], "RPBE": [-25.2, -21.7, -19.1], "range": [25.2, 21.7, 19.1], "range_without_RPBE": [3.6, 3.8, 3.9]}}}, "in_rev-vdW-DF2": {"apart": {"cyclo[C(O)CH2CHCHCHCHCHCH]*": "O to 2 Cu; C to 1 Cu (×4)", "H*": "H to 3 Cu", "cyclo[C(O)CHCHCHCHCHCHCH]*": "O to 2 Cu; C to 1 Cu (×8)"}, "along_the_path": {"before": {"eV_against_the_top_on_the_structures_mesh": -1.09, "parting_C15–H16_Å": 1.1, "bonded": "O to 2 Cu; C to 1 Cu (×5)"}, "top": {"eV_against_the_top_on_the_structures_mesh": 0.0, "parting_C15–H16_Å": 1.63, "bonded": "O to 2 Cu; C to 1 Cu (×3); H to 2 Cu"}, "after": {"eV_against_the_top_on_the_structures_mesh": -0.25, "parting_C15–H16_Å": 2.39, "bonded": "O to 2 Cu; C to 1 Cu (×3); H to 3 Cu"}}, "at_the_top": {"bonds_to_the_slab_Å": {"O1–Cu(s)": [2.11, 2.16], "C3–Cu(s)": [2.29], "C5–Cu(s)": [2.24], "C9–Cu(s)": [2.22], "H16–Cu(s)": [1.74, 1.75]}, "own_bonds_Å": {"O1–C2": 1.34, "C2–C3": 1.45, "C3–C5": 1.41, "C5–C7": 1.43, "C7–C9": 1.42, "C9–C11": 1.44, "C11–C13": 1.37, "C2–C15": 1.44, "C13–C15": 1.43}, "bader_charge_e": -0.87, "bader_charges_e": {"O1": -1.09, "C2": 0.57, "C3": -0.11, "C5": -0.08, "C7": -0.1, "C9": -0.11, "C11": -0.02, "C13": -0.01, "C15": -0.06}, "work_function_eV": {"clean": 5.02, "with_it": 4.32}, "d_band_centre_of_the_bonded_atoms_when_clean_eV": -2.44, "largest_move_of_a_slab_atom_Å": 0.15, "wavenumbers_cm-1": "788i 60 77 87 119 175 182 227 230 280 306 327 457 471 476 539 604 674 701 708 752 768 780 830 852 858 914 921 935 961 1063 1127 1144 1176 1265 1291 1306 1349 1381 1407 1432 1452 1465 1546 2946 2999 3017 3026 3034 3040 3059", "structure_Å": "O1 0.00 0.00 1.73; C2 -0.86 0.93 2.14; C3 -0.30 2.26 2.24; H4 0.78 2.21 2.38; C5 -0.83 3.57 2.31; H6 -0.08 4.34 2.53; C7 -2.15 4.09 2.17; H8 -2.18 5.19 2.20; C9 -3.44 3.50 2.31; H10 -4.23 4.26 2.32; C11 -3.88 2.28 2.93; H12 -4.90 2.36 3.32; C13 -3.30 1.05 3.14; H14 -3.94 0.34 3.68; C15 -2.14 0.43 2.58; H16 -2.76 -0.02 1.14; H17 -2.03 -0.63 2.83; Cu(s) -0.53 -1.29 0.07; Cu(s) 0.84 0.89 0.01; Cu(s) -0.49 3.14 0.13; Cu(s) -3.16 3.19 0.12; Cu(s) -3.11 -1.28 -0.01; Cu(s) -1.89 0.96 -0.02"}}, "notes": ["In RPBE the reactant lies above the free molecule at this structure, so that method's rates here mean little.", "No barrier was sought between the gas and its adsorbed state."], "run_times": ["a search for a fragment's poses with the learned potential PET-MAD (81 atoms): 878 s on 16 vCPUs (AMD EPYC).", "a search for a step's saddles with the learned potential PET-MAD (81 atoms): 1,146 s on 16 vCPUs (Intel Xeon).", "rev-vdW-DF2 search for a saddle and its ends in our DFT code, with the learned potential PET-MAD choosing the steps (81 atoms): 1,690 s on 16 vCPUs (Intel Xeon).", "rev-vdW-DF2 relaxation of a slab in our DFT code (64 atoms): 33 s on 16 vCPUs (AMD EPYC).", "rev-vdW-DF2 single point on a slab in our DFT code, with a search for lower electronic states, 3 runs (64 to 81 atoms): 61 to 339 s each on 16 vCPUs (AMD EPYC, Intel Xeon).", "r²SCAN+rVV10 single point on a slab in our DFT code, with a search for lower electronic states, 2 runs (64 to 81 atoms): 156 to 301 s each on 16 vCPUs (AMD EPYC).", "optB88-vdW single point on a slab in our DFT code, with a search for lower electronic states, 2 runs (64 to 81 atoms): 51 to 55 s each on 16 vCPUs (AMD EPYC).", "RPBE single point on a slab in our DFT code, with a search for lower electronic states, 2 runs (64 to 81 atoms): 42 to 70 s each on 16 vCPUs (AMD EPYC).", "searches for saddles and their ends with a learned potential, and not DFT (81 atoms): 26 s on one shared H100.", "rev-vdW-DF2 force constants of an adsorbate by finite differences in our DFT code, 3 runs (81 atoms): 438 to 529 s each on 16 vCPUs (AMD EPYC)."]}